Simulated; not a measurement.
{"formula": "YFe4Sb12", "space_group": "Im-3", "property": "Mössbauer parameters", "of": {"nucleus": "121Sb"}, "method": {"name": "r²SCAN", "program": "dft", "known_error": "In our tests its isomer shifts missed 16 measured ones by 0.5 mm/s on average, and its quadrupole couplings missed 83 measured ones of various elements, three of them Sb's, by 10% in the median."}, "notes": ["The parameters are for atoms at rest. Velocities are for the γ ray of 37.13 keV. The coupling is eQVzz, for the ground level's tabulated quadrupole moment Q of −543 mb (Stone, IAEA, INDC(NDS)-0833, 2021).", "The hyperfine field rests on the calculated magnetic order, leaves out its orbital and dipolar parts, and isn't given as a value. At Sb in Pd₂MnSb it was 15% too large (Phys. Rev. C 13, OSTI 7362589).", "The isomer shift is against InSb, from the density at the nucleus by a straight line that is fitted to the measured shifts of 16 sites. In our tests that line put InSb itself at +0.47 mm/s, and not at zero. How well it ranks similar crystals hasn't been tested.", "Spin–orbit coupling is left out, which can move the gradients at and beside Sb. In our tests it moved some heavy elements' by next to nothing, and Bi's in Bi₂Se₃ by over half.", "The gradients are those of the magnetic state, whose order, uneven filling of the orbitals or slight distortion can give a site a gradient or an asymmetry that the structure's symmetry forbids.", "The remaining notes are on the crystal's structure and ground state.", "r²SCAN puts the magnetic metals Cr, Fe and Co too low in energy beside many of their compounds, so one that has been made can seem unstable, most of all where that element is among its competing phases.", "r²SCAN can give a metal moments that are too large, or that the real one lacks, and can choose the wrong order."], "structure": {"cell": {"a": 9.166}, "sites": [["Y", "2a", 0, 0, 0], ["Fe", "8c", 0.25, 0.25, 0.25], ["Sb", "24g", 0, 0.1598, 0.3342]], "relaxed_in": "r²SCAN", "starting_structure": "a calculated one from the Alexandria database"}, "values": {"sites": {"Sb": {"isomer_shift_mm_per_s": -0.66, "quadrupole_coupling_mm_per_s": 7.77, "Vzz_1e21_V_per_m2": -17.7, "asymmetry": 0.46, "Vzz_axis": "along ⟨100⟩", "contact_hyperfine_field_T": null}}}, "ground_state": {"method": "r²SCAN", "program": "dft", "energy_above_hull_meV_per_atom": 88, "magnetic_order": "antiferromagnetic"}, "notes_on_the_results": {"notes": ["At Sb the calculation gives a contact hyperfine field of zero.", "By Löwdin's projections, Sb's valence shell holds 1.70 s and 3.35 p electrons, of which the p orbital along the axis of Vzz holds 1.21 electrons, and the two across it 1.07 each on average. These counts move charge from anions to cations, so they compare only between sites with like neighbours, and to about 0.03 electron. In our tests an imbalance of under 0.2 electron followed the gradient poorly. In a few test crystals an s electron was worth about −19 mm/s of shift, and a p electron +1."]}, "run_times": {"this_property": ["r²SCAN single point with electric field gradients, 2 runs (34 atoms, spin-polarised): 41 s (5×5×5 k-mesh) and 70 s (128 k-points) on 16 vCPUs (Intel Xeon).", "r²SCAN single point (34 atoms, 128 k-points, spin-polarised): 1.9 min on 16 vCPUs (Intel Xeon).", "Together these used 60 vCPU-minutes."]}}